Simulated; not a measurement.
{"formula": "YAuOS", "space_group": "P222_1", "property": "band gap", "method": {"name": "HSE06, without phonons or spin–orbit coupling, but for the values that name the coupling", "program": "dft", "known_error": "In our tests on 150 semiconductors to which it gave 1 to 4 eV, HSE06 missed the measured gap by 0.3 eV on average, and was up to about 1 eV too narrow in ionic ones."}, "notes": ["The change that spin–orbit coupling makes to the gap is from HSE06 made self-consistent with it.", "In our tests on 16 gaps under 4 eV, HSE06 with the coupling was 0.2 eV narrower than measured on average, and it can be 1 eV narrower in an ionic crystal.", "Coordinates of k are in the reciprocal axes of the conventional cell."], "structure": {"cell": {"a": 5.63, "b": 10.704, "c": 5.626}, "sites": [["Y", "2c", 0, 0.401, 0.25], ["Y", "2d", 0.5, 0.599, 0.25], ["Au", "2a", 0.6845, 0, 0], ["Au", "2c", 0, 0.7796, 0.25], ["O", "2b", 0.2518, 0.5, 0], ["O", "2b", 0.7519, 0.5, 0], ["S", "4e", 0.2941, 0.2134, 0.4627]], "relaxed_in": "r²SCAN", "starting_structure": "a calculated one from the Open Quantum Materials Database"}, "values": {"band_gap_eV": 2.99, "gap_type": "direct", "valence_top_at": "zone-boundary point k = (0, 0.5, 0)", "conduction_bottom_at": "zone-boundary point k = (0, 0.5, 0)", "least_direct_gap_eV": 2.99, "band_gap_with_spin_orbit_eV": 2.85, "least_direct_gap_with_spin_orbit_eV": 2.85}, "ground_state": {"method": "r²SCAN", "program": "dft", "energy_above_hull_meV_per_atom": 84, "band_gap_eV": 2.36, "band_gap_with_spin_orbit_eV": 2.27, "magnetic_order": "none"}, "notes_on_the_results": {"notes": ["The remaining notes are on the crystal's structure and ground state.", "The crystal's relaxation began in space group P2_1 with 16 atoms in the primitive cell, and ended within 0.03 Å of the higher symmetry of space group P222_1."]}, "run_times": {"this_property": ["HSE06 single point with band energies, 2 runs (16 atoms): 23 s (12 k-points, bands at 2 k-points) and 41 s (32 k-points, bands at 3 k-points) on 16 vCPUs (AMD EPYC).", "HSE06+SOC single point with band energies (16 atoms, 12 k-points, bands at 2 k-points): 95 s on 32 vCPUs (AMD EPYC).", "Together these used 68 vCPU-minutes."]}}